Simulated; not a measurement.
{"formula": "ScPaGeO6", "space_group": "P-31c", "property": "effective masses", "method": {"name": "r²SCAN without spin–orbit coupling or phonons, as the bare bands' conductivity masses, averaged over each edge's carriers at 300 K", "program": "The DFT code and BoltzTraP2 26.3.1"}, "notes": ["A carrier's mass is the harmonic mean over directions.", "The distance to the next band is the least at one k-point, among the states within 0.1 eV of the edge.", "In reality an actinide's 5f bands are much changed by spin–orbit coupling and by correlation, which are left out, so the figures for any edge that is made of them are only a rough guide.", "Coordinates of k are in the reciprocal axes of the conventional cell.", "The remaining notes are on the crystal's structure and ground state.", "Few compounds of Pa have been made, so a missing competing phase is likelier than usual.", "Where empty 5f levels set the gap, that in r²SCAN can be far narrower than a hybrid functional's, and we haven't tested it against measurement.", "With spin–orbit coupling a gap in r²SCAN is usually too narrow, so it needn't be nearer the real one than the gap without."], "caution": "Some of these results are doubtful; see the notes after them.", "structure": {"cell": {"a": 5.135, "c": 9.487}, "sites": [["Sc", "2c", "1/3", "2/3", 0.25], ["Pa", "2b", 0, 0, 0], ["Ge", "2d", "2/3", "1/3", 0.25], ["O", "12i", 0.0285, 0.361, 0.6361]], "relaxed_in": "r²SCAN", "starting_structure": "a calculated one from the Alexandria database"}, "values": {"electron_mass_mₑ": 32, "electron_masses_by_direction_mₑ": {"in the ab plane": 40, "along c": 23}, "electron_density_of_states_mass_mₑ": 29, "effective_density_of_conduction_states_at_300_K_per_cm3": 4e+21, "conduction_bottom_at": "M", "distance_to_the_next_conduction_band_eV": 0.0, "hole_mass_mₑ": 2.9, "hole_masses_by_direction_mₑ": {"in the ab plane": 6.5, "along c": 1.4}, "hole_density_of_states_mass_mₑ": 8.8, "effective_density_of_valence_states_at_300_K_per_cm3": 6.6e+20, "valence_top_at": "near k = (0.21, 0, 0)", "distance_to_the_next_valence_band_eV": 0.24}, "ground_state": {"method": "r²SCAN", "program": "dft", "energy_above_hull_meV_per_atom": 75, "magnetic_order": "none"}, "notes_on_the_results": {"notes": ["HSE06 puts the conduction bottom at Γ, so the electrons' masses may differ from these."], "on_the_method": {"known_error": "We have no test on bands as narrow as its electrons', whose masses depend strongly on the functional, and whose real carriers often hop as small polarons."}}, "run_times": {"this_property": ["r²SCAN single point with band energies, 2 runs (18 atoms, 48 k-points): 20 s (bands at 40 k-points) and 27 s (bands at 2 k-points) on 4 vCPUs (Intel Xeon).", "r²SCAN single point with band energies, 4 runs (18 atoms, 48 k-points): from 13 s (bands at 320 k-points) to 24 s (bands at 139 k-points) on 16 vCPUs, summing to 68 s.", "BoltzTraP2, band interpolation and Boltzmann transport (18 atoms, 9 bands, 373 irreducible k-points): 7 s on 4 vCPUs (AMD EPYC).", "Together these used 22 vCPU-minutes."]}}